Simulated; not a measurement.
{"formula": "Tl3Mn2Br2Cl5", "space_group": "I4/mmm", "property": "relaxed structure and formation energy", "method": {"name": "r²SCAN+U+rVV10 (U = 1.7 eV on Mn)", "program": "our DFT code", "known_error": "On oxides and halides with a U in our tests, it missed measured formation enthalpies by 0.03 eV per atom and volumes by 2% on average. Its competing phases and elements may have used any of our builds. Put on one zero, their energies agreed within 0.13 meV per atom in nine of ten, but about one magnetic run in fifty ended in another state."}, "notes": ["A learned potential took the relaxation's first steps, and DFT finished it. No distortion of lower symmetry was looked for, except any that an order of spins or orbitals brings, so the crystal may be unstable against one.", "The values with spin–orbit coupling rest on a further run, with no atom moved and the spins started along c. All the others leave it out. In our tests on six compounds, our DFT code and VASP differed by 0.01 eV per atom on average in the coupling's effect on the formation energy.", "The hull is built from a list of measured and predicted phases of these elements, in the same method. Most of those were relaxed by a learned potential and then loosely by DFT, which in a few left the potential's cell as it was.", "The energies of the metals with a U, and of O₂, F₂ and Cl₂, each have a shift that is fitted to measured formation enthalpies.", "A label such as Tl1 counts that element's sites, in the structure's order.", "The formation energy is relative to hcp Tl, Mn's fitted energy, solid Br₂ and Cl₂'s fitted energy.", "Our list of phases has no other structure of this formula, so none was compared.", "Its gap is called direct or indirect in the zone of the magnetic cell, which is twice as large as the crystal's primitive cell and folds its bands.", "In our tests on five chlorides and bromides, the gap in r²SCAN with a U was up to 1.5 eV too narrow.", "With spin–orbit coupling a gap in r²SCAN+U+rVV10 is usually too narrow, so it needn't be nearer the real one than the gap without.", "r²SCAN+U+rVV10 can choose the wrong magnetic order, or give one to a crystal that really has none."], "structure": {"cell": {"a": 4.978, "c": 26.379}, "sites": [["Tl", "2a", 0, 0, 0], ["Tl", "4e", 0, 0, 0.1792], ["Mn", "4e", 0, 0, 0.4039], ["Br", "4e", 0, 0, 0.3031], ["Cl", "2b", 0, 0, 0.5], ["Cl", "8g", 0, 0.5, 0.0926]], "relaxed_in": "r²SCAN+U+rVV10 (U = 1.7 eV on Mn)", "before_relaxation": {"source": "a calculated one from the Alexandria database", "space_group": "I4/mmm", "cell": {"a": 5.05, "c": 26.907}, "sites": [["Tl", "2a", 0, 0, 0], ["Tl", "4e", 0, 0, 0.18], ["Mn", "4e", 0, 0, 0.4045], ["Br", "4e", 0, 0, 0.3054], ["Cl", "2b", 0, 0, 0.5], ["Cl", "8g", 0, 0.5, 0.0929]]}}, "values": {"formation_energy_eV_per_atom": -1.339, "energy_above_hull_meV_per_atom": 9, "band_gap_eV": 3.97, "gap_is_direct": false, "least_direct_gap_eV": 3.98, "density_g_per_cm3": 5.39, "volume_Å3_per_atom": 27.24, "magnetic_order": "antiferromagnetic", "kind_of_order_is_decided_in_this_method": true, "net_moment_μB_per_formula_unit": 0.0, "formation_energy_with_spin_orbit_eV_per_atom": -1.291, "band_gap_with_spin_orbit_eV": 3.65, "dimensions_of_bonding": 3, "is_polar": false, "nearest_neighbours_Å": {"Mn–Cl": 2.49, "Mn–Br": 2.66, "Tl–Br": 3.27, "Tl–Cl": 3.38}, "neighbours": {"Tl1": "12 Cl (8 at 3.49 and 4 at 3.52 Å) [TlCl₁₂ cuboctahedron]", "Tl2": "5 Br (1 at 3.27 and 4 at 3.55 Å)", "Mn": "5 Cl (4 at 2.49 and 1 at 2.54 Å) and 1 Br at 2.66 Å [MnCl₅Br octahedron]", "Br": "1 Mn at 2.66 Å and 5 Tl (1 at 3.27 and 4 at 3.55 Å)", "Cl1": "2 Mn at 2.54 Å (180° apart) and 4 Tl at 3.52 Å", "Cl2": "2 Mn at 2.49 Å (176° apart) and 4 Tl (2 at 3.38 and 2 at 3.49 Å)"}, "lowest_mixture_of_other_formulas": [{"formula": "TlMnCl3", "space_group": "Pnma", "share_of_atoms": 0.694, "formation_energy_eV_per_atom": -1.48, "structure_is_from": "the Materials Project"}, {"formula": "TlBr", "space_group": "Pm-3m", "share_of_atoms": 0.167, "formation_energy_eV_per_atom": -0.954, "structure_is_from": "the Materials Project"}, {"formula": "TlMnBr3", "space_group": "Pnma", "share_of_atoms": 0.139, "formation_energy_eV_per_atom": -1.159, "structure_is_by_analogy": true}], "energy_above_that_mixture_meV_per_atom": 9}, "notes_on_the_results": {"notes": ["Through its 12 Cl, Tl1 shares faces with 4 Tl and 8 Mn, and corners with 4 Tl. Through its 5 Br, Tl2 shares edges with 8 Tl, and corners with 4 Tl (Tl–Br–Tl 165°) and 5 Mn. Through its 1 Br and 5 Cl, Mn shares faces with 4 Tl, and corners with 5 Tl and 5 Mn (Mn–Cl–Mn 176 to 180°).", "Occupations of the d shells' natural orbitals, out of 1 for each spin, with U = 1.7 eV on Mn: Mn, majority 1.00 × 3, 0.99 × 2 and minority 0.10 × 2, 0.03 × 3."]}, "run_times": {"relaxation_and_ground_state": ["The learned potential PET-OMat, first guess at the structure, which DFT may not use (12 atoms): 7 s on 4 vCPUs (AMD EPYC).", "Our DFT code, r²SCAN+U+rVV10 single point, 7 runs (spin-polarised): from 9 s (12 atoms, 4×4×4 k-mesh, light settings) to 31 s (24 atoms, 16 k-points, light settings) on 4 vCPUs, summing to 1.9 min.", "Our DFT code, r²SCAN+U+rVV10 single point, 4 runs (24 atoms, spin-polarised, light settings): from 8 s (16 k-points) to 18 s (32 k-points) on 16 vCPUs (Intel Xeon), summing to 51 s.", "Our DFT code, r²SCAN+U+rVV10 relaxation, 3 runs (spin-polarised): from 6 s (12 atoms, 25 k-points, 6 steps) to 24 s (24 atoms, 64 k-points, 4 steps) on 16 vCPUs, summing to 42 s.", "Our DFT code, r²SCAN+U+rVV10 single point with band energies, 7 runs (24 atoms, spin-polarised): from 19 s (15 k-points, bands at 12 k-points) to 75 s (64 k-points, bands at 41 k-points) on 16 vCPUs, summing to 4.3 min.", "Our DFT code, r²SCAN+U+rVV10+SOC single point with band energies, 2 runs (24 atoms, 15 k-points): 20 s (bands at 12 k-points) and 66 s (with a search for the band edges over many further k-points) on 16 vCPUs.", "Together these used 2.1 vCPU-hours."]}}